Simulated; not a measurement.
{"fragment": "CH3NH2", "formula": "CH5N", "face": "Ni₂Al₃(10-11)", "about": "Part of a network of reactions for the thermal atomic layer deposition of Ni2Al3 on itself. The slab was cut from the crystal at rev-vdW-DF2's lattice (a = 4.023, c = 4.895 Å), and is 8.5 Å thick, with its lowest 56% of atoms held and Al outermost. In rev-vdW-DF2 it had the lowest surface energy of 27 endings of 9 low-index faces that aren't polar, each in its smallest cell, at chemical potentials midway between those of the film's equilibria with its two neighbouring solids. In rev-vdW-DF2's tests of this slab with Cl, CO and an adatom, a finer k-mesh than the energies' moved an energy of adsorption by up to 0.01 eV (0.9%), a wider cell (where the site was the same) by 0.01 eV (0.9%), and more held layers by 0.04 eV (2.9%), where the percentages are of those energies' mean size.", "method": "Plane-wave PAW DFT. rev-vdW-DF2 made the structures and vibrations, from starts that learned potentials proposed, and r²SCAN+rVV10, optB88-vdW and RPBE are single points on those structures. optB88-vdW is close kin to rev-vdW-DF2, so their agreement shows little, and RPBE has no dispersion, so it binds large fragments too weakly. A star marks what is adsorbed. Each fragment is alone in its cell on a clean face, where a film that grows is crowded and rough. Energies are electronic, with no zero-point energy unless they say so. The slab is Al60Ni30, with its lowest 50 atoms held, in a cell of 1.21 nm² by 25 Å, with a dipole correction. Its k-mesh is 2×2 shifted for structures and 3×3 for energies, which are extrapolated from a Gaussian smearing of 0.2 eV. Each energy had a search for lower electronic states. rev-vdW-DF2's also tested for a magnet, and the other methods have spin only where it found one. Free molecules and solids were relaxed in rev-vdW-DF2 too, in cells and meshes of their own, and each method has one cutoff for them and the slab. Atoms count as bonded within 1.22 times the sum of their covalent radii plus 0.1 Å, and hollows of different stacking aren't told apart. Wavenumbers are with the slab held still, so by the reduced mass the stretch of a bond to one of its atoms is too low, by up to about half where that atom is much the lighter.", "search": "The learned potential PET-MAD relaxed 40 starts, which were made by docking it at random sites. It then tried 16 changes to the lowest. Another learned potential relaxed 96 more starts. DFT relaxed 4 of the proposed structures.", "known_errors": ["Against 9 binding energies of H, O and small molecules on Ru, Rh and Ir, derived from measurements, the mean absolute error was 0.33 eV (29% of the mean size) in rev-vdW-DF2, 0.49 (43%) in r²SCAN+rVV10, 0.33 (29%) in optB88-vdW and 0.29 (25%) in RPBE. In rev-vdW-DF2, all of them were too strong. RPBE's error is mostly that of NH₃ and two alkanes, which it binds too weakly or not at all. In rev-vdW-DF2, 7 differences between them of over 0.2 eV (0.61 on average) were 25% off, and 100% had the right sign. So rev-vdW-DF2 missed our pass mark (0.2 eV and 25%, with differences under 50% off and 85% right in sign). Trends between faces are barely tested. No measured case had a halogen, a precursor or a large ligand, or was on Mo or a compound.", "A random 75 early fragments were searched again, about three times as hard and from another seed. In rev-vdW-DF2 that found a state over 0.1 eV lower (3% of a mean formation energy) in 6 of them, by at most 0.8 eV. The larger ones among them had had about 50 to 65 starts on PET-MAD, where later ones have 112."], "adsorption_energy_eV": {"reaction": "CH3NH2(g) → CH3NH2*", "rev-vdW-DF2": -1.31, "r²SCAN+rVV10": -1.41, "optB88-vdW": -1.32, "RPBE": -0.81, "range": "0.60 eV, 49% of their mean size (0.10 eV without RPBE)", "signs": "agree"}, "formation_energy_eV": {"reaction": "CH4(g) + NH3(g) → CH3NH2* + H2(g)", "rev-vdW-DF2": -0.27, "r²SCAN+rVV10": -0.27, "optB88-vdW": -0.29, "RPBE": 0.35, "range": "0.64 eV, 217% of their mean size (0.02 eV without RPBE)", "signs": "differ, but only by RPBE's"}, "desorption": {"about": "Whole, by detailed balance with an ideal gas, assuming that every collision sticks with no barrier, on 15 sites a nm². It may react sooner. The adsorbate's atoms vibrate harmonically on a rigid slab, with imaginary modes and those under 50 cm⁻¹ raised to that, which understates the entropy of what is loosely bound.", "°C": [200, 300, 400], "rev-vdW-DF2_zero_point_change_on_adsorbing_eV": 0.08, "free_energy_of_adsorption_at_10_Pa_eV": {"rev-vdW-DF2": [-0.06, 0.18, 0.42], "r²SCAN+rVV10": [-0.17, 0.08, 0.32], "optB88-vdW": [-0.08, 0.17, 0.41], "RPBE": [0.44, 0.68, 0.92]}, "log10_rate_constant_per_s": {"rev-vdW-DF2": [3.5, 5.7, 7.2], "r²SCAN+rVV10": [2.4, 4.8, 6.4], "optB88-vdW": [3.4, 5.6, 7.1], "RPBE": [8.9, 10.1, 11.0], "range": [6.5, 5.3, 4.6], "range_without_RPBE": [1.1, 0.9, 0.8]}}, "in_rev-vdW-DF2": {"bonded": "N to 1 Al", "bonds_to_the_slab_Å": {"N5–Al(s)": [2.07]}, "own_bonds_Å": {"C1–H2": 1.1, "C1–H3": 1.1, "C1–H4": 1.1, "C1–N5": 1.49, "N5–H6": 1.03, "N5–H7": 1.03}, "bader_charge_e": -0.11, "bader_charges_e": {"C1": 0.29, "H2": 0.01, "H3": 0.02, "H4": 0.03, "N5": -1.2, "H6": 0.36, "H7": 0.37}, "work_function_eV": {"clean": 3.87, "with_it": 3.2}, "largest_move_of_a_slab_atom_Å": 0.24, "wavenumbers_cm-1": "53 81 95 203 205 340 585 978 983 1009 1202 1290 1399 1439 1448 1550 2945 3023 3030 3254 3343", "poses_and_their_eV_above_it_on_the_structures_mesh": [["N to 1 Al", 0.0], ["N to 1 Al", 0.07]], "structure_Å": "C1 0.00 0.00 3.07; H2 0.32 0.13 4.12; H3 -0.61 0.86 2.76; H4 -0.61 -0.91 2.98; N5 1.17 -0.11 2.16; H6 1.75 0.74 2.23; H7 1.77 -0.90 2.45; Al(s) 0.86 -0.39 0.13"}, "run_times": ["a search for a fragment's poses with the learned potential PET-MAD (97 atoms): 184 s on 16 vCPUs (AMD EPYC).", "relaxations with a learned potential, and not DFT (97 atoms): 16 s on one shared H100.", "rev-vdW-DF2 relaxation of a slab, 5 runs (90 to 97 atoms): 31 to 731 s each on 16 vCPUs (AMD EPYC, Intel Xeon).", "rev-vdW-DF2 single point on a slab, with a search for lower electronic states, 3 runs (90 to 97 atoms): 43 to 650 s each on 16 vCPUs (AMD EPYC, Intel Xeon).", "r²SCAN+rVV10 single point on a slab, with a search for lower electronic states, 2 runs (90 to 97 atoms): 135 to 544 s each on 16 vCPUs (AMD EPYC, Intel Xeon).", "optB88-vdW single point on a slab, with a search for lower electronic states, 2 runs (90 to 97 atoms): 32 to 87 s each on 16 vCPUs (AMD EPYC, Intel Xeon).", "RPBE single point on a slab, with a search for lower electronic states, 2 runs (90 to 97 atoms): 42 to 74 s each on 16 vCPUs (AMD EPYC, Intel Xeon).", "rev-vdW-DF2 force constants of an adsorbate by finite differences in the DFT code, 2 runs (97 atoms): 278 to 517 s each on 16 vCPUs (AMD EPYC, Intel Xeon)."]}